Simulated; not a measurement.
{"formula": "MgMnTi2O6", "space_group": "R3", "property": "piezoelectric response", "method": {"name": "r²SCAN+U (U = 1.7 eV on Mn and 1.4 eV on Ti), from the Berry phases and stresses of strained cells, the Born charges and the vibrations at Γ, at 0 K, with those charges from Berry phases, and with the electronic permittivity in HSE06, in its magnetic order and averaged over that order's domains", "program": "dft", "known_error": "In our tests of r²SCAN on three crystals like wurtzite, d₃₃ was 2 to 20% from the measured one, and a soft crystal's coefficients, or those whose electrons' and atoms' parts largely cancel, can be much further off; none of those tests was on a magnet."}, "notes": ["Perturbation theory here doesn't take r²SCAN with spin, so the electronic permittivity, on which k² and g rest in part, is HSE06's. In our tests HSE06's electronic permittivity was 5% below the measured one in MnO, and 7 to 25% below PBEsol+U's in four oxides.", "The coefficients are the independent ones of one structural domain, in Voigt's notation, with x along a and y in the plane of a and b. e is for a held strain, and d for a free crystal. Both change sign in the inverted crystal.", "The remaining notes are on the crystal's structure and ground state.", "In our tests on oxides of divalent Mn or Ni, the gap in r²SCAN with a U was mostly too narrow, by up to 1.8 eV.", "r²SCAN+U can choose the wrong magnetic order, or give one to a crystal that really has none."], "caution": "Some of these results are doubtful; see the notes after them.", "values": {"largest_longitudinal_e_C_per_m2": 0.23, "largest_longitudinal_d_pC_per_N": 1.0, "largest_shear_d_pC_per_N": 1.4, "size_of_hydrostatic_d_pC_per_N": 0.7, "largest_longitudinal_g_mV_m_per_N": 8.0, "largest_thickness_coupling_k2_percent": 0.2, "largest_shear_thickness_coupling_k2_percent": 0.1, "largest_clamped_film_e31f_C_per_m2": 0.17, "largest_harvesting_figure_GPa": 0.14, "e_C_per_m2": {"e11": 0.1, "e14": -0.03, "e15": 0.01, "e22": -0.01, "e31": 0.03, "e33": 0.23}, "d_pC_per_N": {"d11": 0.6, "d14": -0.7, "d15": 0.2, "d22": -0.1, "d31": -0.1, "d33": 1.0}, "elastic_constants_GPa": {"C11": 333, "C12": 152, "C13": 96.9, "C33": 261, "C44": 71.2, "C14": 14.4, "C15": -6.5}}, "structure": {"cell": {"a": 5.108, "c": 14.042}, "sites": [["Mg", "3a", 0, 0, 0], ["Mn", "3a", 0, 0, 0.2847], ["Ti", "3a", 0, 0, 0.4978], ["Ti", "3a", 0, 0, 0.7901], ["O", "9b", 0.0157, 0.6499, 0.067], ["O", "9b", 0.0511, 0.3511, 0.5579]], "relaxed_in": "r²SCAN+U (U = 1.7 eV on Mn and 1.4 eV on Ti)", "starting_structure": "a calculated one from the Materials Project"}, "ground_state": {"method": "r²SCAN+U", "program": "dft", "energy_above_hull_meV_per_atom": 3, "magnetic_order": "antiferromagnetic"}, "notes_on_the_results": {"notes": ["Those differ slightly, which adds to the error of any difference between the runs, and can by itself fail a check.", "The longitudinal e is largest in size along c, at +0.23 C/m². Of that, −0.08 comes from the electrons with the atoms held, and +0.31 from the atoms' shifts, to which the vibration at 244 cm⁻¹ (77% Ti and 14% Mn, by kinetic energy) gives +0.28.", "A plate's most nearly longitudinal thickness vibration has a coupling k² of up to 0.2%, with the plate's normal along c. Along it, the static permittivity with the cell held is 13.7, and the stiffness against stretching is 261 GPa. A shear thickness vibration's k² is up to 0.1%, with the normal along (x, y, z) = (0.75, 0.49, 0.44). Its motion is along (x, y, z) = (−0.41, 0.84, −0.36), with an e of 0.11 C/m² in size and a stiffness at zero field of 74.0 GPa. The static permittivity along that normal is 20.5.", "In a film that its substrate holds in the plane, the transverse coefficient e₃₁,f, which is the charge on its faces for a stretch in the plane, is up to 0.17 C/m² in size, with the film's normal along (x, y, z) = (0.47, 0.87, 0.13). With that normal, e₃₁,f is +0.17 C/m² for a stretch along (x, y, z) = (0.82, −0.49, 0.30), against +0.04 for one across that. Of the +0.17, −0.03 comes from the electrons with the atoms held, and +0.20 from the atoms' shifts, to which the vibration at 215 cm⁻¹ (68% Mn, 16% Ti and 15% O, by kinetic energy) gives +0.35. The harvesting figure e₃₁,f²/ε is up to 0.14 GPa, with the normal along (x, y, z) = (0.47, 0.87, 0.18), where the film's relative permittivity is 21.9.", "In size, the largest longitudinal d is 1.0 pC/N, along c. The largest voltage coefficient g of a plate with electrodes on its faces, which is d over the free crystal's permittivity, both along its normal, is 8.0 mV m/N, along c. The largest shear coefficient of any cut is 1.4 pC/N in size, with the field along (x, y, z) = (0.76, 0.53, 0.38), and the shear in a plane that contains the field. The hydrostatic coefficient, which is the polarisation that an equal pressure on all sides gives, is 0.7 pC/N in size. For a field along the polar axis, in whichever sense gives the larger result, the least of the three principal strain coefficients is −0.1 pC/N. That is no further from zero than its error of 0.8 pC/N, so its sign isn't settled.", "For comparison, the crystal was relaxed again and calculated wholly in PBEsol, with a U of 3.9 eV on Mn. Its volume there is 0.6% smaller. Its gap on the k-mesh is then 2.54 eV. That gives a largest longitudinal e of 0.19 C/m² and d of 0.9 pC/N. That relaxation, and any run in PBEsol with phonons or Berry phases, count in this record's times, but not in its values."]}, "run_times": {"this_property": ["r²SCAN+U finite-difference Γ-point phonons with their ground state (20 atoms, 72 k-points, spin-polarised): 6.4 min on one H100 GPU.", "r²SCAN+U single point with Berry-phase polarisation, 52 runs (20 atoms, 144 k-points, spin-polarised): 69 s to 3.8 min each on 16 vCPUs, summing to 91 min.", "r²SCAN+U single point with Berry-phase polarisation, 9 runs (20 atoms, 144 k-points, spin-polarised): 18 to 20 s each on one H100 GPU, summing to 2.9 min.", "HSE06 single point (20 atoms, 24 k-points, spin-polarised): 24 s on 16 vCPUs (AMD EPYC).", "HSE06 DFPT permittivity and Born charges with their ground state (20 atoms, 24 k-points, spin-polarised): 8.6 min on 32 vCPUs (AMD EPYC).", "r²SCAN+U single point with Berry-phase polarisation, 13 runs (20 atoms, 100 k-points, spin-polarised): 18 to 62 s each on 16 vCPUs, summing to 5.7 min.", "PBEsol+U single point, 2 runs (20 atoms, spin-polarised): 23 s (48 k-points) and 3.2 min (192 k-points) on 4 vCPUs.", "PBEsol+U relaxation (20 atoms, 48 k-points, spin-polarised, 6 steps): 37 s on 4 vCPUs (Intel Xeon Platinum 8488C).", "PBEsol+U single point with band energies, 2 runs (20 atoms, 192 k-points, spin-polarised): 86 s (bands at 15 k-points) and 3.2 min (bands at 134 k-points) on 4 vCPUs (Intel Xeon).", "PBEsol+U single point with band energies (20 atoms, 192 k-points, bands at 60 k-points, spin-polarised): 21 s on 16 vCPUs (Intel Xeon 6975P-C).", "PBEsol+U DFPT Γ-point phonons, permittivity and Born charges with their ground state (20 atoms, 72 k-points, 288-point k-mesh for the field's response in a reduced basis, spin-polarised): 16 min on 32 vCPUs (AMD EPYC).", "PBEsol+U single point with Berry-phase polarisation, 13 runs (20 atoms, 100 k-points, spin-polarised): 14 to 54 s each on 16 vCPUs, summing to 5.2 min.", "Together these used 41 vCPU-hours and 9.3 min of an H100."]}}